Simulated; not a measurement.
{"formula": "AuI", "space_group": "P4_2/ncm", "property": "quasiparticle band gap", "method": {"name": "G₀W₀ from r²SCAN with the DFT code's correction for the incomplete basis, without phonons or spin–orbit coupling, but for the values that name the coupling", "program": "The DFT code, with the basis correction from", "known_error": "In our one test on a compound of Au, G₀W₀ from r²SCAN with the basis correction and the self-energy's diagonal alone lay 0.20 eV below one measured optical gap (8%), which an exciton can lower. Spin–orbit coupling was included in that test."}, "notes": ["For the gap with spin–orbit coupling, each band edge is moved as the coupling moves it in r²SCAN.", "Excitons absorb light below this gap: in our calculations on halides by 0.1 eV in a network with a narrow gap, as in PbI₂, and by 0.5 to 2.3 eV where the gap is wide or the complexes are separate, as in NaCl, LiF and Cs₂TiBr₆.", "Coordinates of k are in the reciprocal axes of the conventional cell."], "structure": {"origin_choice": 2, "cell": {"a": 4.249, "c": 14.137}, "sites": [["Au", "4c", 0, 0, 0.5], ["I", "4e", 0.25, 0.25, 0.1528]], "relaxed_in": "r²SCAN+rVV10", "starting_structure": "a measured one from the Crystallography Open Database"}, "values": {"band_gap_eV": 2.58, "gap_type": "indirect", "valence_top_at": "Γ", "conduction_bottom_at": "near k = (0.47, 0, 0)", "least_direct_gap_eV": 2.91, "least_direct_gap_at": "Γ", "numerical_error_eV": 0.26, "quasiparticle_weight_at_valence_top": 0.77, "quasiparticle_weight_at_conduction_bottom": 0.79, "gap_between_the_same_states_in_r²SCAN_eV": 1.61, "gap_between_the_same_states_with_bare_exchange_eV": 7.7, "band_gap_with_spin_orbit_eV": 2.37, "least_direct_gap_with_spin_orbit_eV": 2.73}, "ground_state": {"method": "r²SCAN+rVV10", "program": "dft", "energy_above_hull_meV_per_atom": 4, "band_gap_eV": 1.59, "band_gap_with_spin_orbit_eV": 1.38, "magnetic_order": "none"}, "notes_on_the_results": {"notes": ["G₀W₀ starts from r²SCAN without rVV10, whose gap on this structure is 1.61 eV.", "On 36 k-points, with the screening and the empty bands cut off at 100 eV, G₀W₀'s gap is an unconverged 2.30 eV between the final edge states. Extrapolating the mesh, from 16 and 36 points, changes that by +0.01 eV. The DFT code's own correction for the incomplete basis, taken from two further runs on that finer mesh, one without it and one with it and with the program's own choice of bands and screening cutoff, changes it by +0.27 eV. An edge lies between the mesh's points, where the correction is interpolated. The numerical error is about ±0.26 eV, mostly from the basis. The basis's share of that error isn't measured for this crystal, but is taken as 40% of the correction, and at least 0.25 eV.", "The compact d levels of Au converge very slowly with the basis in GW, so where they form a band edge, the gap rests on the DFT code's correction for that basis, and may be off by a few tenths of an eV. Its accuracy isn't established for Au, where the error may be larger.", "As is usual, this G₀W₀ takes only the self-energy's diagonal, and linearises the quasiparticle equation. The weights Z are from the runs without the basis correction.", "The DFT code gives the quasiparticle levels and their correction for the basis, and our own scripts extrapolate them in k-points and interpolate them onto a denser mesh of k-points."]}, "run_times": {"this_property": ["G₀W₀@r²SCAN quasiparticle energies with their ground state (8 atoms, 16 k-points, 652 bands, 100 eV screening cutoff): 55 s on 4 vCPUs (Intel Xeon).", "G₀W₀@r²SCAN quasiparticle energies with their ground state (8 atoms, 36 k-points, 652 bands, 100 eV screening cutoff): 29 s on 16 vCPUs (AMD EPYC).", "r²SCAN+rVV10 single point with band energies, 2 runs (8 atoms, 32 k-points): 11 s (bands at 10 k-points) and 13 s (bands at 2 k-points) on 4 vCPUs (Intel Xeon).", "G₀W₀@r²SCAN quasiparticle energies without the basis correction, with their ground state (8 atoms, 36 k-points, 652 bands, 100 eV screening cutoff): 81 s on 4 vCPUs (Intel Xeon).", "G₀W₀@r²SCAN quasiparticle energies with the basis correction, with their ground state (8 atoms, 36 k-points, 412 bands, 100 eV screening cutoff): 62 s on 4 vCPUs (Intel Xeon).", "r²SCAN single point, 2 runs (8 atoms): 6 s (32 k-points) and 11 s (144 k-points) on 4 vCPUs (AMD EPYC).", "r²SCAN single point with band energies, 3 runs (8 atoms, 32 k-points): from 8 s (bands at 7 k-points) to 12 s (bands at 42 k-points) on 4 vCPUs (AMD EPYC), summing to 30 s.", "r²SCAN+SOC single point with band energies (8 atoms, 32 k-points, with a search for the band edges over many further k-points): 10 s on 16 vCPUs (Intel Xeon).", "r²SCAN single point with band energies (8 atoms, 32 k-points, bands at 2 k-points): 10 s on 4 vCPUs (Intel Xeon).", "Together these used 29 vCPU-minutes."]}}